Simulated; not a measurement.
{"conductor": "Ru (hcp)", "space_group": "P6_3/mmc (194)", "shape": "a free-standing (10-10) film with both faces ending in Ru that, as cut, lies 0.78 Å above the next layer", "atoms_in_the_bare_cut's_repeat": "Ru6", "nominal_thickness_nm_at_r²SCAN's_lattice": 0.7, "series": ["The (10-10) films of Ru (hcp) with both faces ending in Ru that, as cut, lies 0.78 Å above the next layer", "Conductors' bare films of about 0.7 nm in thickness"], "about": "The ballistic conductance counts the channels that are open along the current, with the atoms at rest. It's the most that this perfect periodic structure could pass, with ideal contacts, and isn't a resistivity: a real line conducts far less once it's longer than a mean free path, and roughness can scatter its surface's states most.", "method": "Plane-wave PAW DFT in VASP, in r²SCAN, PBEsol, RPBE and PBEsol+SOC, at 450 eV, with the datasets Ru_pv, about 15 Å of vacuum and no dipole correction. The structure is r²SCAN's, and in PBEsol and RPBE it's scaled evenly to that method's own bulk volume, without being relaxed again. PBEsol+SOC adds spin–orbit coupling to PBEsol's converged potential, without further self-consistency. The self-consistent run, which gives the work function, has a Gaussian smearing of 0.06 eV, and k-points that span 60 Å or more. In its fixed potential we took the bands and their slopes at 1635 k-points in r²SCAN, on a mesh that is 3 times as fine near the Fermi level. Our own script then continued each level linearly across its cell of that mesh, found the chemical potential at 300 K, and averaged the number of open channels over the electrons' energies. The bulk's values are calculated likewise, along the same direction. The nominal thickness is that of a layer that holds the conductor's atoms at the bulk's mean volume for an atom. The excess energy is at 0 K, over as much of the bulk crystal as its atoms make. 1 fΩ m² is 10⁻¹⁵ Ω m², and one quantum is 77.5 µS.", "structure_found_by": "It's a flat cut through the crystal. It keeps r²SCAN's bulk lattice along its plane, in the shortest repeat. PBEsol relaxed all its atoms, both as cut and from a shaken start with no symmetry. The shaken one ended no lower, to within 4 meV, so r²SCAN then relaxed the other. Longer repeats and other packings weren't searched, so it needn't be the lowest form, and a real film might reconstruct or break up. r²SCAN's relaxation has 0.1 eV of smearing, and k-points that span 40 Å or more. With those it also tried a start with parallel moments and one with mixed signs. The cell is 0.009 eV lower with moments, so it was relaxed again with them, and the other methods start from those. Each method's final run also started from larger moments, whose state is taken, with no further relaxation, if it's over 3 meV lower. Another magnetic order may be lower still.", "tests": "Our sums gave free electrons' exact conductance within 1% in one, two and three dimensions, but they can miscount at a node or a small gap, usually upwards, unless the mesh there is very fine. Several metals' bulk conductances are within about 1% of those that a second code, our DFT code, gave by another method, and CoSi's and CuAl2's within 3%. A finer mesh moved most tested bulks' by at most about 1%. In seven films, of Cu, Ru, Mo, NiAl, MoP, CoSi and NbAs, a cutoff of 600 eV, 5 Å more vacuum, denser k-points or a finer mesh for the bands moved r²SCAN's conductance by at most 1.1%, its excess energy by 0.4% and its work function by 0.03 eV (0.7%). ", "lab_check": "The conductance hasn't been checked against measurements. The work functions missed our check, on 24 clean faces of ten elements, in films of 1.5 nm or more, against Derry, Kern and Worth's recommended values (as arXiv:1902.07811 quotes them). On average r²SCAN's were 0.28 eV (5.9%) off, PBEsol's 0.20 eV (4.2%) and RPBE's 0.41 eV (8.7%), mostly too low, where our mark was 5%. Their changes between faces were 38 to 43% off, against a mark of 35%, though about 89% had the right sign.", "doubts": ["Some of these results are doubtful; see the notes after them."], "results": {"r²SCAN": {"ballistic_conductance_along": {"[1-210]": {"in_quanta_of_2e2_over_h_per_nm_of_width": 14.6, "per_area_of_the_cross_section_per_fOhm_m2": 1.61, "the_bulk's_per_fOhm_m2": 1.46, "over_the_bulk's": 1.1, "quanta_with_the_chemical_potential_shifted_by_eV": {"-0.2": 14.5, "-0.1": 14.9, "+0.1": 15.0, "+0.2": 15.3}, "percent_in_the_up_spin": 50, "conductivity_over_the_bulk's_if_all_states_had_one_lifetime": 0.808}, "[0001]": {"in_quanta_of_2e2_over_h_per_nm_of_width": 10.2, "per_area_of_the_cross_section_per_fOhm_m2": 1.13, "the_bulk's_per_fOhm_m2": 1.68, "over_the_bulk's": 0.671, "quanta_with_the_chemical_potential_shifted_by_eV": {"-0.2": 11.5, "-0.1": 11.5, "+0.1": 9.75, "+0.2": 9.52}, "percent_in_the_up_spin": 52, "conductivity_over_the_bulk's_if_all_states_had_one_lifetime": 0.372}}, "density_of_states_at_the_chemical_potential_per_eV_and_atom_of_the_conductor": 1.08, "the_bulk's_density_of_states": 0.771, "work_function_eV": 4.79, "excess_energy_eV_per_atom": 0.755, "excess_energy_per_nominal_surface_J_m2": 3.14, "moments_in_the_atoms'_spheres_muB": {"least": 0.01, "most": 0.42, "sum": 0.94}}, "PBEsol": {"lengths_scaled_by": 0.9942, "ballistic_conductance_along": {"[1-210]": {"in_quanta_of_2e2_over_h_per_nm_of_width": 16.8, "per_area_of_the_cross_section_per_fOhm_m2": 1.86, "the_bulk's_per_fOhm_m2": 1.47, "over_the_bulk's": 1.27, "quanta_with_the_chemical_potential_shifted_by_eV": {"-0.2": 14.8, "-0.1": 15.9, "+0.1": 15.1, "+0.2": 14.4}, "conductivity_over_the_bulk's_if_all_states_had_one_lifetime": 0.81}, "[0001]": {"in_quanta_of_2e2_over_h_per_nm_of_width": 12.9, "per_area_of_the_cross_section_per_fOhm_m2": 1.42, "the_bulk's_per_fOhm_m2": 1.69, "over_the_bulk's": 0.841, "quanta_with_the_chemical_potential_shifted_by_eV": {"-0.2": 11.9, "-0.1": 12.0, "+0.1": 10.6, "+0.2": 9.81}, "conductivity_over_the_bulk's_if_all_states_had_one_lifetime": 0.4}}, "density_of_states_at_the_chemical_potential_per_eV_and_atom_of_the_conductor": 1.64, "the_bulk's_density_of_states": 0.777, "work_function_eV": 4.94, "excess_energy_eV_per_atom": 0.802, "excess_energy_per_nominal_surface_J_m2": 3.38, "moments_in_the_atoms'_spheres_muB": "none"}, "RPBE": {"lengths_scaled_by": 1.0099, "ballistic_conductance_along": {"[1-210]": {"in_quanta_of_2e2_over_h_per_nm_of_width": 15.9, "per_area_of_the_cross_section_per_fOhm_m2": 1.73, "the_bulk's_per_fOhm_m2": 1.43, "over_the_bulk's": 1.21, "quanta_with_the_chemical_potential_shifted_by_eV": {"-0.2": 14.4, "-0.1": 15.3, "+0.1": 14.4, "+0.2": 14.1}, "percent_in_the_up_spin": 49, "conductivity_over_the_bulk's_if_all_states_had_one_lifetime": 0.774}, "[0001]": {"in_quanta_of_2e2_over_h_per_nm_of_width": 12.1, "per_area_of_the_cross_section_per_fOhm_m2": 1.32, "the_bulk's_per_fOhm_m2": 1.65, "over_the_bulk's": 0.798, "quanta_with_the_chemical_potential_shifted_by_eV": {"-0.2": 11.7, "-0.1": 12.0, "+0.1": 10.3, "+0.2": 9.71}, "percent_in_the_up_spin": 50, "conductivity_over_the_bulk's_if_all_states_had_one_lifetime": 0.39}}, "density_of_states_at_the_chemical_potential_per_eV_and_atom_of_the_conductor": 1.66, "the_bulk's_density_of_states": 0.845, "work_function_eV": 4.63, "excess_energy_eV_per_atom": 0.662, "excess_energy_per_nominal_surface_J_m2": 2.7, "moments_in_the_atoms'_spheres_muB": {"least": 0.01, "most": 0.1, "sum": 0.26}}, "PBEsol+SOC": {"lengths_scaled_by": 0.9942, "ballistic_conductance_along": {"[1-210]": {"in_quanta_of_2e2_over_h_per_nm_of_width": 15.9, "per_area_of_the_cross_section_per_fOhm_m2": 1.76, "the_bulk's_per_fOhm_m2": 1.46, "over_the_bulk's": 1.21, "quanta_with_the_chemical_potential_shifted_by_eV": {"-0.2": 14.3, "-0.1": 15.4, "+0.1": 14.4, "+0.2": 13.5}, "conductivity_over_the_bulk's_if_all_states_had_one_lifetime": 0.764}, "[0001]": {"in_quanta_of_2e2_over_h_per_nm_of_width": 11.9, "per_area_of_the_cross_section_per_fOhm_m2": 1.31, "the_bulk's_per_fOhm_m2": 1.66, "over_the_bulk's": 0.791, "quanta_with_the_chemical_potential_shifted_by_eV": {"-0.2": 11.3, "-0.1": 11.4, "+0.1": 10.0, "+0.2": 9.18}, "conductivity_over_the_bulk's_if_all_states_had_one_lifetime": 0.365}}, "density_of_states_at_the_chemical_potential_per_eV_and_atom_of_the_conductor": 1.63, "the_bulk's_density_of_states": 0.78}}, "agreement_on_the_conductance_per_area": {"[1-210]": {"range_across_methods_as_percent_of_their_mean": 15, "it_is": "above the bulk's in every method"}, "[0001]": {"range_across_methods_as_percent_of_their_mean": 23, "it_is": "below the bulk's in every method"}}, "inside_the_film": {"about": "In r²SCAN. The shares of the conductance along [1-210] weigh each state by its projections on the atoms' spheres, which favour d orbitals.", "layers": 6, "spacings_of_the_top_layers_in_the_bulk_and_here_A": [[0.782, 0.65], [1.564, 1.592], [0.782, 0.733]], "percent_of_the_conductance_by_layer_from_the_top": [["Ru", 19.8], ["Ru", 15.7], ["Ru", 14.5], ["Ru", 14.5], ["Ru", 15.7], ["Ru", 19.8]]}, "structure_in_r²SCAN": {"repeat_A": [[2.7086, 0.0, 0.0], [0.0, 4.2646, 0.0]], "currents'_directions": {"[1-210]": [1.0, 0.0, 0.0], "[0001]": [0.0, 1.0, 0.0]}, "atoms_A": [["Ru", 1.354, 5.331, 7.642], ["Ru", 0.0, 3.198, 8.292], ["Ru", 0.0, 5.331, 9.884], ["Ru", 1.354, 3.198, 10.616], ["Ru", 1.354, 5.331, 12.208], ["Ru", 0.0, 3.198, 12.858]], "their_moments_muB": [0.36, -0.01, 0.03, 0.03, -0.01, 0.36]}, "notes_on_the_results": {"doubts": ["It has moments in r²SCAN, unlike the bulk in these runs. r²SCAN tends to overestimate a metal's moments, so they may be too large or spurious.", "The methods differ by over half on the largest moment, which is part of their spread."]}, "run_times": ["r²SCAN relaxation of a bulk crystal, in VASP, 2 runs (2 atoms): 24 to 67 s each on 16 vCPUs (AMD EPYC).", "r²SCAN bands of a bulk crystal, in VASP (2 atoms): 178 s on 16 vCPUs (AMD EPYC).", "PBEsol relaxation of a bulk crystal, in VASP, 2 runs (2 atoms): 9 to 29 s each on 16 vCPUs (AMD EPYC).", "PBEsol bands of a bulk crystal, in VASP (2 atoms): 74 s on 16 vCPUs (AMD EPYC).", "RPBE relaxation of a bulk crystal, in VASP, 2 runs (2 atoms): 18 to 44 s each on 16 vCPUs (AMD EPYC, Intel Xeon).", "RPBE bands of a bulk crystal, in VASP (2 atoms): 67 s on 16 vCPUs (AMD EPYC).", "PBEsol bands with spin–orbit coupling of a bulk crystal, in VASP (2 atoms): 340 s on 16 vCPUs (AMD EPYC).", "PBEsol relaxation of a film, in VASP, 2 runs (6 atoms): 90 to 191 s each on 16 vCPUs (AMD EPYC).", "r²SCAN relaxation of a film, in VASP, 2 runs (6 atoms): 206 to 548 s each on 16 vCPUs (AMD EPYC).", "r²SCAN single point of a film, in VASP, 3 runs (6 atoms): 439 to 547 s each on 16 vCPUs (AMD EPYC).", "r²SCAN bands of a film, in VASP (6 atoms): 5,639 s on 16 vCPUs (AMD EPYC).", "r²SCAN single point of a bulk crystal, in VASP (2 atoms): 294 s on 16 vCPUs (AMD EPYC).", "PBEsol bands of a film, in VASP (6 atoms): 3,399 s on 16 vCPUs (AMD EPYC).", "PBEsol single point of a film, in VASP (6 atoms): 222 s on 16 vCPUs (AMD EPYC).", "PBEsol single point of a bulk crystal, in VASP (2 atoms): 55 s on 16 vCPUs (AMD EPYC).", "RPBE bands of a film, in VASP (6 atoms): 2,876 s on 16 vCPUs (Intel Xeon).", "RPBE single point of a film, in VASP (6 atoms): 217 s on 16 vCPUs (AMD EPYC).", "RPBE single point of a bulk crystal, in VASP (2 atoms): 94 s on 16 vCPUs (AMD EPYC).", "PBEsol bands with spin–orbit coupling of a film, in VASP (6 atoms): 7,404 s on 16 vCPUs (Intel Xeon)."]}